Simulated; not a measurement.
{"formula": "KTaP2O6(P2O7)", "space_group": "P2_12_12_1", "property": "vacancy", "of": {"defect": "Ta vacancy", "charge": 0}, "method": {"name": "r²SCAN supercell, relaxed in a fixed cell", "program": "dft", "known_error": "In 25 pure metals the vacancy's energy was 0.3 eV from the measured one on average and up to 1.1 eV off, and five vacancies other than O's in compounds with a gap were 0.2 to 1.1 eV too low; no alloy or metallic compound was checked, and of magnetic compounds only two oxides, whose O vacancies were 0.3 and 0.9 eV too high."}, "notes": ["Only the neutral defect was calculated, though in a crystal with a gap a charged one may cost less.", "The values leave out spin–orbit coupling.", "The remaining notes are on the crystal's structure and ground state.", "In a wide-gap oxide of Ti, V, Nb, Ta, Mo or W, the gap in r²SCAN is typically 0 to 15% below the measured edge of absorption, by our tests.", "With spin–orbit coupling a gap in r²SCAN is usually too narrow, so it needn't be nearer the real one than the gap without."], "caution": "The crystal's structure or ground state is in some doubt; see the notes after the results.", "values": {"formation_energy_with_its_atom_put_in_its_element_eV": null, "element_as": null, "change_of_net_moment_muB": null}, "structure": {"cell": {"a": 7.072, "b": 8.453, "c": 17.972}, "sites": [["K", "4a", 0.2402, 0.2006, 0.024], ["Ta", "4a", 0.2273, 0.7812, 0.7906], ["P", "4a", 0.0587, 0.7868, 0.073], ["P", "4a", 0.0803, 0.3921, 0.5729], ["P", "4a", 0.0992, 0.8418, 0.3207], ["P", "4a", 0.0984, 0.4005, 0.8344], ["O", "4a", 0.0083, 0.2688, 0.5119], ["O", "4a", 0.0052, 0.8328, 0.8542], ["O", "4a", 0.042, 0.557, 0.5543], ["O", "4a", 0.0523, 0.8414, 0.4], ["O", "4a", 0.0683, 0.3005, 0.2317], ["O", "4a", 0.0833, 0.8321, 0.7022], ["O", "4a", 0.0989, 0.399, 0.9158], ["O", "4a", 0.1168, 0.2394, 0.3828], ["O", "4a", 0.1346, 0.563, 0.7976], ["O", "4a", 0.15, 0.9361, 0.0919], ["O", "4a", 0.185, 0.9974, 0.2905], ["O", "4a", 0.1978, 0.6384, 0.0787], ["O", "4a", 0.2436, 0.7075, 0.2961]], "relaxed_in": "r²SCAN", "starting_structure": "a calculated one from the Materials Project"}, "ground_state": {"method": "r²SCAN", "program": "dft", "energy_above_hull_meV_per_atom": 0, "magnetic_order": "none"}, "notes_on_the_results": {"notes": ["Its energy isn't settled. Of the 114 atoms over 5.2 Å away, it moves 3 by more than the 0.5 Å that is allowed. The largest such move is O's 0.72 Å, so the supercell may be too small for it, or the crystal unstable. In a supercell of 152 atoms that repeats every 11.0 Å, the calculation gave 17.77 eV for the vacancy, against bcc Ta (space group Im-3m). The cell's net moment changed by 1.00 μB. A lone vacancy's energy in this crystal may be very different, so nothing here counts as a value. A learned potential (PET-OMat) gave DFT its first guess. Ten further starting structures for DFT had a new bond or two between the vacancy's anions, or one anion moved into the empty site. One of the second kind gave the lowest form.", "The remaining notes are on the crystal's structure and ground state.", "The ground state's band edges weren't searched for again with spin–orbit coupling, so its gap with that may be too wide."]}, "run_times": {"this_property": ["Choice of a supercell: 2 s on 16 vCPUs (AMD EPYC).", "The learned potential PET-OMat, relaxations of a supercell with a vacancy (151 atoms, 1 defect position): 13 min on 16 vCPUs (AMD EPYC).", "r²SCAN relaxation in a fixed cell, 27 runs (4 k-points): from 1.7 min (151 atoms, 16 steps) to 11 min (151 atoms, 22 steps) on 16 vCPUs, summing to 1.8 h.", "r²SCAN single point, 29 runs: from 25 s (76 atoms, 16 k-points) to 3.7 min (151 atoms, 4 k-points, spin-polarised) on 16 vCPUs, summing to 40 min.", "Together these used 43 vCPU-hours.", "Its runs, timed or not, include those on the perfect crystal, but not any shared ones behind its element's energy."]}}